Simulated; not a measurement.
{"formula": "Sc4IrCu2Al", "space_group": "R-3m", "property": "optical response and colour of a metal", "method": {"name": "r²SCAN", "program": "dft", "known_error": "In our tests on 21 metals, its reflectance near 633 nm missed the measured one by 4 percentage points in the median, but by 19 to 28 in copper, TiN and AuAl₂, and in an earlier test by 38 in VN."}, "notes": ["The spectrum is that of independent particles, without local fields or spin–orbit coupling. The free electrons' damping isn't calculated, but taken as 0.1 eV. The transitions between bands are smeared by 0.1 eV, and their lifetimes, which would smooth peaks and dips, are left out.", "A reflectance is a flat surface's at normal incidence, and the colour is that of its mirror reflection in daylight. They and ε are means over polarisations. The film is free-standing and has that mean ε, and the sunlight is AM1.5G. The sphere is far smaller than the wavelength, and a value for a range is a mean over photon energy.", "r²SCAN puts the filled d bands of Cu too high, so any transitions from them begin too low, in a true metal by some tenths of an eV.", "The lowest plasmon is taken as the first energy at which ε₁ rises through zero with an ε₂ under 2, or under 5 if that zero is sharp. The strongest peak of energy loss can lie far higher. Over 8 eV ε₁ often grazes zero, so the plasmon can be many eV wide, and another zero could have counted. Its energy hasn't been tested against measurement."], "structure": {"cell": {"a": 4.619, "c": 22.794}, "sites": [["Sc", "6c", 0, 0, 0.1185], ["Sc", "6c", 0, 0, 0.3702], ["Ir", "3a", 0, 0, 0], ["Cu", "6c", 0, 0, 0.241], ["Al", "3b", 0, 0, 0.5]], "relaxed_in": "r²SCAN", "starting_structure": "a calculated one from the Alexandria database"}, "values": {"unscreened_plasma_energy_of_free_electrons_eV": 3.66, "least_unscreened_plasma_energy_over_polarisations_eV": 3.13, "polarisation_of_plasmon_and_onset": "across c", "lowest_plasmon_eV": 13.28, "interband_onset_eV": null, "reflectance_percent": {"450 nm": 45, "550 nm": 46, "633 nm": 49, "650 nm": 49}, "permittivity_at_633_nm": {"ε1": 0.85, "ε2": 16}, "interband_ε2": {"0.5 eV": 75, "0.75 eV": 44, "1 eV": 27, "1.25 eV": 18, "1.5 eV": 14, "2 eV": 16, "3 eV": 11, "5 eV": 11}, "colour_CIELAB": {"L*": 74, "a*": 2, "b*": 3, "C*": 3}, "sunlight_absorbed_by_an_opaque_piece_percent": 45, "daylight_through_a_10_nm_film_percent": 31, "width_of_hyperbolic_range_eV": 0.0, "absorption_of_a_small_sphere_in_water_um2_per_um3": {"400 to 700 nm": 18, "700 to 1350 nm": 7.6}, "mean_interband_ε2_from_800_to_2500_nm": 32}, "ground_state": {"method": "r²SCAN", "program": "dft", "energy_above_hull_meV_per_atom": 14, "magnetic_order": "none"}, "notes_on_the_results": {"notes": ["The free electrons' plasma energy is 3.66 eV (3.9 across c and 3.1 along c). The plasmon is given for light polarised across c, where the crystal conducts best. That polarisation's ε₁ first rises through zero at 1.79 eV, but with an ε₂ of 13 that is too damped to count as a plasmon. The lowest zero that is sharp, or has little loss, is the plasmon at 13.28 eV.", "Up to 8 eV, the mean ε₂ of the transitions between bands has a local peak of 13 at 4.6 eV. For light polarised across c, the ε₂ of the transitions between bands is already over 1 at 0.3 eV, the lowest energy that is looked at, so no onset is given. A clear window, in which it stays under 1 just above the plasmon, is looked for only where the plasmon lies under 5 eV.", "At 633 nm, by axis, ε is −0.48 + 13i across c and 3.5 + 21i along c. Depending on the polarisation, it reflects 48% across c and 52% along c, a contrast of 5 points by the unrounded values.", "The absorption of a small sphere of it in water has no strong, clear peak between 0.5 and 5 eV, but rises to 45 μm² per μm³ by 5 eV. The sphere's plasmon needs ε₁ near −3.5 and a small ε₂.", "From 1.26 eV to 1.78 eV, ε₁ is negative for one polarisation and positive for another, and that is the widest of several such stretches. But to count as hyperbolic it has to be larger in size than ε₂ in both, and no such range is 0.05 eV wide. Within that stretch it comes nearest at 1.62 eV, where ε is −3.6 + 11i across c and 5.8 + 18i along c."]}, "run_times": {"this_property": ["r²SCAN single point with independent-particle optics (8 atoms, 500 k-points, 119 bands, k·p interpolation between the k-points): 1.8 min on 4 vCPUs (AMD EPYC)."]}}